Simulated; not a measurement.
{"formula": "Rb5GeP3", "space_group": "Pnma", "property": "band gap under pressure", "method": {"name": "r²SCAN+rVV10, from cells of slightly less and more volume with the shape and atoms relaxed, at 0 K", "program": "dft", "known_error": "In our tests of r²SCAN on nine mostly stiff crystals without moments, the gap's dE/d ln V was on average 1.0 eV from the measured one and its dE/dP 7 meV per GPa, though a soft crystal's error per GPa can be many times that."}, "caution": "Some of these results are doubtful; see the notes after them.", "structure": {"cell": {"a": 13.855, "b": 5.535, "c": 15.161}, "sites": [["Rb", "4c", 0.0539, 0.25, 0.1529], ["Rb", "4c", 0.0662, 0.25, 0.4458], ["Rb", "4c", 0.1164, 0.25, 0.6826], ["Rb", "4c", 0.2809, 0.25, 0.2869], ["Rb", "4c", 0.3554, 0.25, 0.5455], ["Ge", "4c", 0.2613, 0.25, 0.926], ["P", "4c", 0.1, 0.25, 0.9057], ["P", "4c", 0.3135, 0.25, 0.067], ["P", "4c", 0.3663, 0.25, 0.8105]], "relaxed_in": "r²SCAN+rVV10", "starting_structure": "a calculated one from the Materials Project"}, "values": {"gap_slope_with_pressure_meV_per_GPa": 15.0, "gap_slope_with_log_volume_eV": -0.3, "least_direct_gap_slope_with_log_volume_eV": null, "hydrostatic_bulk_modulus_GPa": 20.3}, "ground_state": {"method": "r²SCAN+rVV10", "program": "dft", "energy_above_hull_meV_per_atom": 0, "band_gap_eV": 0.98, "magnetic_order": "none"}, "notes_on_the_results": {"notes": ["With 2% less and more volume (steps of 0.02 in ln V), and the shape and atoms relaxed, the pressure changes by +0.43 and −0.38 GPa, which is a bulk modulus of 20.3 GPa. Each 1% of volume changes a by 0.33%, b by 0.23% and c by 0.44%.", "The r²SCAN+rVV10 gap changes by +6 meV when squeezed and by −6 meV when stretched, so dE/d ln V is −0.30 eV and dE/dP is 15.0 meV per GPa.", "The least direct gap changes by +42 meV when squeezed and by −56 meV when stretched. Those make no single slope. The squeezed side alone gives a dE/d ln V of −2.10 eV and the stretched side −2.80, and neither counts as a result.", "A slope of under 1 eV in the volume is within the method's error, so even its sign is unsure.", "The remaining notes are on the crystal's structure and ground state.", "The crystal's relaxation moved far from the starting structure.", "At its size, the gap in r²SCAN+rVV10 is typically 20 to 40% too narrow, by our tests, and can be under half the real one."]}, "run_times": {"this_property": ["r²SCAN+rVV10 relaxation in a fixed cell, 8 runs (36 atoms, 40 k-points): from 38 s (3 steps) to 2.2 min (4 steps) on 16 vCPUs (Intel Xeon), summing to 10 min.", "r²SCAN+rVV10 single point with band energies, 3 runs (36 atoms, 8 k-points, bands at 25 k-points): 31 to 71 s each on 16 vCPUs (Intel Xeon), summing to 2.3 min.", "Together these used 3.4 vCPU-hours."]}}